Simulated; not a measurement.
{"formula": "BaCrSbO6", "space_group": "P312", "property": "refractive index and optical absorption", "method": {"name": "r²SCAN+U by independent particles, moved to HSE06's gap, without excitons, local fields, phonons or spin–orbit coupling", "program": "dft", "known_error": "We have no test on magnets, and in our tests on 54 other crystals with direct gaps over 1.2 eV, it missed the refractive index measured below the gap by 3% on average."}, "notes": ["The onsets share the error of HSE06's gap. In our tests on 44 magnetic insulators of 3d metals, HSE06 missed the measured gap, mostly an edge of absorption, by 0.7 eV on average, and was usually too wide.", "The remaining notes are on the crystal's structure and ground state.", "In our tests on oxides, the gap in r²SCAN with a U missed measured ones by 0.5 eV on average, and was about as often too wide as too narrow.", "r²SCAN+U can choose the wrong magnetic order, or give one to a crystal that really has none."], "caution": "Some of these results are doubtful; see the notes after them.", "structure": {"cell": {"a": 5.184, "c": 5.689}, "sites": [["Ba", "1a", 0, 0, 0], ["Cr", "1d", "1/3", "2/3", 0.5], ["Sb", "1f", "2/3", "1/3", 0.5], ["O", "6l", 0.0158, 0.4114, 0.306]], "relaxed_in": "r²SCAN+U (U = 1 eV on Cr)", "starting_structure": "a calculated one from the Alexandria database"}, "values": {"refractive_index_at_long_wavelengths": 2.09, "electronic_permittivity": 4.35, "refractive_index_at_589_nm": 2.22, "refractive_index_at_589_nm_by_polarisation": {"across c": 2.25, "along c": 2.16}, "birefringence_at_long_wavelengths": 0.069, "birefringence_at_589_nm": 0.105, "abbe_number": null, "onset_of_direct_absorption_at_1_per_μm_eV": 2.59, "onset_above_band_gap_eV": 0.08, "onset_of_direct_absorption_at_10_per_μm_eV": 3.27, "direct_absorption_at_589_nm_per_μm": 0, "efficiency_of_an_ideal_solar_cell_0.5_μm_thick_by_direct_absorption_percent": 8.8}, "ground_state": {"method": "r²SCAN+U", "program": "dft", "energy_above_hull_meV_per_atom": 173, "magnetic_order": "antiferromagnetic"}, "notes_on_the_results": {"notes": ["Every transition is moved up by 1.50 eV, which makes the least direct gap 2.57 eV, as in HSE06. The band gap in HSE06 is 2.51 eV, and without phonons nothing is absorbed between the two.", "The transition across r²SCAN+U's least direct gap is forbidden or nearly so: its Kane energy 2|p|²/m is under 0.01 eV. No transition at that point up to 3.0 eV higher has a mean Kane energy of 1 eV.", "Some polarisation reaches 1 per μm at 2.57 eV, and at 3.14 eV all of them do, a spread of 0.57 eV. By axis, it is first reached at 2.58 eV across c and 3.11 eV along c. In between, the strongest absorption falls back to 0.00 per μm, at 3.03 eV.", "Up to 10 eV, the mean ε₂, smoothed by 0.1 eV, has 6 peaks, of which the lowest in energy and the most prominent are 0.88 at 2.7 eV, 3.4 at 3.7 eV, 3.2 at 5.0 eV and 4.1 at 6.4 eV.", "The mean index rises by 0.2102 from 656 to 486 nm, for an Abbe number of 5.8, which doesn't count, since the crystal absorbs at or near those wavelengths.", "Sunlight (AM1.5G) offers 6.1 mA/cm² above the band gap of 2.51 eV, of which a film 500 nm thick on a mirror, with no reflection at its front, absorbs 4.4 by direct transitions. With only the radiative loss of a perfect absorber with that gap, a film's efficiency would be 8.8%. That is as uncertain as the absorption near the edge.", "The shift exceeds the gap that it corrects, so the strength of the absorption near the edge is uncertain. Where that absorption is strong, the index is uncertain too, even at long wavelengths. In a magnet one shift for all transitions is crude, and those within an ion's own shell, which colour many such crystals, are missing. If p, d or f levels of Sb form a band edge, spin–orbit coupling mixes them, which can brighten a weak or forbidden transition, though not one that parity forbids, and can shrink the spread between polarisations.", "The order of its spins splits polarisations that the given structure makes alike, so the spread of the onsets is unsure, and the birefringence may owe something to that order."]}, "run_times": {"this_property": ["HSE06 single point with band energies (18 atoms, 32 k-points, bands at 1 k-point, spin-polarised): 49 s on 16 vCPUs (AMD EPYC).", "r²SCAN+U single point with independent-particle optics (18 atoms, 256 k-points, 151 bands, k·p interpolation between the k-points, spin-polarised): 2.1 min on 16 vCPUs (AMD EPYC).", "r²SCAN+U single point with independent-particle optics (18 atoms, 256 k-points, 1 k-point for the optics, 44 empty bands, spin-polarised): 57 s on 16 vCPUs (AMD EPYC).", "Together these used 62 vCPU-minutes."]}}